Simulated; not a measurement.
{"fragment": "Zr(CH3C(CH2)CH3)Cp2Cl", "formula": "ZrC14H18Cl", "abbreviations": {"Cp": "cyclopentadienyl, C5H5"}, "face": "D0₂₃-ZrAl₃(110)", "about": "Part of a network of reactions for the thermal atomic layer deposition of ZrAl3 on itself. The slab was cut from the crystal at rev-vdW-DF2's lattice (a = 4.007, c = 17.296 Å), and is 8.6 Å thick, with its lowest 57% of atoms held and Al outermost. In rev-vdW-DF2 it had the lowest surface energy of 26 endings of 5 low-index faces that aren't polar, each in its smallest cell, at chemical potentials midway between those of the film's equilibria with its two neighbouring solids. In rev-vdW-DF2's tests of this slab with Cl, CO and an adatom, a finer k-mesh than the energies' moved an energy of adsorption by up to 0.03 eV (1.9%), a wider cell (where the site was the same) by 0.01 eV (0.7%), and more held layers by 0.05 eV (3.6%), where the percentages are of those energies' mean size. The film is taken to be this form of the crystal, though it may grow in another, or be amorphous.", "method": "Plane-wave PAW DFT. rev-vdW-DF2 made the structures and vibrations, from starts that learned potentials proposed, and r²SCAN+rVV10, optB88-vdW and RPBE are single points on those structures. optB88-vdW is close kin to rev-vdW-DF2, so their agreement shows little, and RPBE has no dispersion, so it binds large fragments too weakly. A star marks what is adsorbed. Each fragment is alone in its cell on a clean face, where a film that grows is crowded and rough. Energies are electronic, with no zero-point energy unless they say so. The slab is Al110Zr30, with its lowest 80 atoms held, in a cell of 2.45 nm² by 30 Å, with a dipole correction. Its k-mesh is 2×2 shifted for structures and 2×2 shifted for energies, which are extrapolated from a Gaussian smearing of 0.2 eV. Each energy had a search for lower electronic states. rev-vdW-DF2's also tested for a magnet, and the other methods have spin only where it found one. Free molecules and solids were relaxed in rev-vdW-DF2 too, in cells and meshes of their own, and each method has one cutoff for them and the slab. Atoms count as bonded within 1.22 times the sum of their covalent radii plus 0.1 Å, and hollows of different stacking aren't told apart. Wavenumbers are with the slab held still, so by the reduced mass the stretch of a bond to one of its atoms is too low, by up to about half where that atom is much the lighter.", "search": "The learned potential PET-MAD relaxed 112 starts, which were made by docking it at random sites. It then tried 96 changes to the lowest. Another learned potential relaxed 144 more starts. DFT relaxed 5 of the proposed structures.", "known_errors": ["Against 9 binding energies of H, O and small molecules on Ru, Rh and Ir, derived from measurements, the mean absolute error was 0.33 eV (29% of the mean size) in rev-vdW-DF2, 0.49 (43%) in r²SCAN+rVV10, 0.33 (29%) in optB88-vdW and 0.29 (25%) in RPBE. In rev-vdW-DF2, all of them were too strong. RPBE's error is mostly that of NH₃ and two alkanes, which it binds too weakly or not at all. In rev-vdW-DF2, 7 differences between them of over 0.2 eV (0.61 on average) were 25% off, and 100% had the right sign. So rev-vdW-DF2 missed our pass mark (0.2 eV and 25%, with differences under 50% off and 85% right in sign). Trends between faces are barely tested. No measured case had a halogen, a precursor or a large ligand, or was on Mo or a compound.", "In all 26 whole reactions that were checked against tabulated enthalpies (of metal halides, carbonyls and RuO₄), all four methods put the way from the gaseous precursor to the film too far uphill, by a mean 1.6 to 1.9 eV a molecule (47% to 57% of the mean size). Their spread doesn't show this error, and how it's shared among the steps is unknown.", "A random 75 early fragments were searched again, about three times as hard and from another seed. In rev-vdW-DF2 that found a state over 0.1 eV lower (3% of a mean formation energy) in 6 of them, by at most 0.8 eV. The larger ones among them had had about 50 to 65 starts on PET-MAD, where later ones have 112."], "first_starts_that_became_something_else_on_PET-MAD": {"ZrCp2Cl* + CH3C(CH2)CH3*": 3, "Zr(CH3C(CH2)CH3)Cp2* + Cl*": 2, "Zr(cyclo[CCHCHCHCH])(CH3C(CH2)CH3)CpCl* + H*": 1}, "formation_energy_eV": {"reaction": "Zr(solid) + 14 CH4(g) + HCl(g) → Zr(CH3C(CH2)CH3)Cp2Cl* + 19.5 H2(g)", "rev-vdW-DF2": 9.92, "r²SCAN+rVV10": 11.36, "optB88-vdW": 9.56, "RPBE": 13.74, "range": "4.18 eV, 38% of their mean size (1.80 eV without RPBE)", "signs": "agree"}, "in_rev-vdW-DF2": {"bonded": "C to 1 Al; Cl to 1 Al", "bonds_to_the_slab_Å": {"C2–Al(s)": [2.08], "Cl34–Al(s)": [2.4]}, "own_bonds_Å": {"Zr1–C2": 2.42, "Zr1–H3": 2.32, "Zr1–C5": 2.43, "C2–C5": 1.49, "C5–C6": 1.52, "C5–C10": 1.52, "Zr1–C14": 2.58, "Zr1–C16": 2.57, "C14–C16": 1.41, "Zr1–C18": 2.51, "C16–C18": 1.43, "Zr1–C20": 2.49, "C18–C20": 1.42, "Zr1–C22": 2.51, "C14–C22": 1.42, "C20–C22": 1.42, "Zr1–C24": 2.52, "Zr1–C26": 2.55, "C24–C26": 1.42, "Zr1–C28": 2.53, "C26–C28": 1.41, "Zr1–C30": 2.5, "C28–C30": 1.43, "Zr1–C32": 2.51, "C24–C32": 1.43, "C30–C32": 1.42, "Zr1–Cl34": 2.69}, "bader_charge_e": -0.84, "bader_charges_e": {"Zr1": 1.89, "C2": -0.68, "C5": -0.21, "C6": 0.02, "C10": 0.03, "C14": -0.12, "C16": -0.14, "C18": -0.15, "C20": -0.15, "C22": -0.16, "C24": -0.16, "C26": -0.12, "C28": -0.14, "C30": -0.15, "C32": -0.14, "Cl34": -0.8}, "work_function_eV": {"clean": 4.21, "with_it": 3.65}, "largest_move_of_a_slab_atom_Å": 0.24, "poses_and_their_eV_above_it_on_the_structures_mesh": [["C to 1 Al; Cl to 1 Al", 0.0], ["C to 1 Al; Cl to 1 Al", 0.04], ["C to 1 Al; Cl to 1 Al", 0.07], ["C to 1 Al; Cl to 1 Al", 0.13], ["C to 1 Al (×2); Cl to 1 Al", 0.15]], "structure_Å": "Zr1 0.00 0.00 4.26; C2 1.26 -0.26 2.21; H3 0.22 -0.62 2.04; H4 1.28 0.85 2.33; C5 2.00 -0.98 3.28; C6 2.14 -2.48 3.11; H7 2.92 -2.71 2.36; H8 1.23 -2.99 2.76; H9 2.46 -2.96 4.05; C10 3.38 -0.40 3.52; H11 3.40 0.70 3.59; H12 4.05 -0.67 2.67; H13 3.86 -0.82 4.42; C14 -2.17 -1.25 3.63; H15 -2.79 -0.86 2.83; C16 -1.12 -2.18 3.49; H17 -0.83 -2.66 2.56; C18 -0.54 -2.40 4.77; H19 0.27 -3.09 5.00; C20 -1.25 -1.60 5.70; H21 -1.08 -1.57 6.78; C22 -2.24 -0.86 5.00; H23 -2.95 -0.16 5.42; C24 1.41 1.99 4.90; H25 2.04 2.46 4.15; C26 0.08 2.37 5.22; H27 -0.50 3.15 4.73; C28 -0.39 1.52 6.25; H29 -1.37 1.55 6.71; C30 0.67 0.63 6.59; H31 0.65 -0.13 7.37; C32 1.78 0.92 5.77; H33 2.75 0.44 5.82; Cl34 -1.25 1.59 2.49; Al(s) 1.68 -0.31 0.17; Al(s) -0.99 1.34 0.11"}, "run_times": ["a search for a fragment's poses with the learned potential PET-MAD (174 atoms): 1,982 s on 16 vCPUs (AMD EPYC).", "relaxations with a learned potential, and not DFT (174 atoms): 66 s on one shared H100.", "rev-vdW-DF2 relaxation of a slab, 6 runs (140 to 174 atoms): 65 to 1,878 s each on 16 vCPUs (AMD EPYC, Intel Xeon).", "rev-vdW-DF2 single point on a slab, with a search for lower electronic states, 3 runs (140 to 174 atoms): 97 to 1,339 s each on 16 vCPUs (Intel Xeon).", "r²SCAN+rVV10 single point on a slab, with a search for lower electronic states, 2 runs (140 to 174 atoms): 175 to 289 s each on 16 vCPUs (AMD EPYC).", "optB88-vdW single point on a slab, with a search for lower electronic states, 2 runs (140 to 174 atoms): 56 to 189 s each on 16 vCPUs (AMD EPYC, Intel Xeon).", "RPBE single point on a slab, with a search for lower electronic states, 2 runs (140 to 174 atoms): 41 to 127 s each on 16 vCPUs (AMD EPYC, Intel Xeon).", "rev-vdW-DF2 force constants of an adsorbate by finite differences in the DFT code, 6 runs (174 atoms): 1,172 to 3,110 s each on 16 vCPUs (AMD EPYC, Intel Xeon)."]}